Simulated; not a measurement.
{"formula": "CdS", "space_group": "P6_3mc", "property": "relaxed structure and ground state", "method": {"name": "r²SCAN", "program": "dft", "in_general": "The crystal is relaxed with density functional theory in a plane-wave PAW code, using r²SCAN, a meta-GGA functional, with spin. DFT starts from a learned potential's guess (PET-MAD or PET-OMat) where that lies near the starting structure, and from the starting structure too where the guess goes far. A few collinear magnetic orders are tried wherever a moment survives, and the relaxation keeps the starting symmetry unless such an order lowers it. All this is at 0 K, for perfectly ordered crystals, without zero-point energy, spin–orbit coupling, a Hubbard U or long-range dispersion forces."}, "structure": {"cell": {"a": 4.164, "c": 6.766}, "sites": [["Cd", "2b", "1/3", "2/3", 0], ["S", "2b", "1/3", "2/3", 0.377]], "relaxed_in": "r²SCAN", "starting_structure": "a measured one from the Crystallography Open Database", "before_relaxation": {"space_group": "P6_3mc", "cell": {"a": 4.15, "c": 6.737}, "sites": [["Cd", "2b", "1/3", "2/3", 0], ["S", "2b", "1/3", "2/3", 0.375]]}}, "values": {"volume_Å3_per_atom": 25.4, "density_g_per_cm3": 4.72, "formation_energy_eV_per_atom": -0.81, "cohesive_energy_eV_per_atom": 2.82, "band_gap_eV": 1.63, "least_direct_gap_eV": 1.63, "magnetic_order": "none"}, "measured": ["Measured at an unlisted temperature: a = 4.150 Å and c = 6.737 Å (Ulrich and Zachariasen, Zeitschrift für Kristallographie, 1925; COD 1011054). Cells that old were often given in kX units, and so may be 0.2% too short. The relaxed volume is 1.1% larger. In the measured cell, the relaxed fractional coordinates put every atom within 0.01 Å of its measured place."], "notes_on_the_results": {"notes": ["Relaxed CdS: space group P6_3mc, 4 atoms in the primitive cell, 25.40 Å³ per atom, 4.72 g/cm³", "Neighbours: Cd has 4 S (3 at 2.54 and 1 at 2.55 Å) [CdS₄ tetrahedron]. S has 4 Cd (3 at 2.54 and 1 at 2.55 Å).", "Formation energy: −0.810 eV per atom, from hcp Cd (space group P6_3/mmc) and orthorhombic S₈ (space group Fddd).", "Magnetism: no moments survive from a start with parallel spins.", "Band gap (r²SCAN): 1.63 eV, direct, at Γ."]}, "run_times": {"this_calculation": ["r²SCAN single point, 2 runs (4 atoms): 5 s (486 k-points) and 11 s (144 k-points, spin-polarised) on 4 vCPUs (Intel Xeon).", "r²SCAN relaxation (4 atoms, 144 k-points, 4 steps): 8 s on 4 vCPUs (Intel Xeon).", "r²SCAN single point with band energies, 2 runs (4 atoms, 144 k-points): 2 s (bands at 3 k-points) and 5 s (bands at 64 k-points) on 4 vCPUs (Intel Xeon).", "Together these used 2.1 vCPU-minutes."]}}